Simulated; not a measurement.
{"formula": "CoIn2NpO8", "space_group": "C2/m", "property": "Mössbauer parameters", "of": {"nucleus": "237Np"}, "method": {"name": "r²SCAN", "program": "dft", "known_error": "In our tests its isomer shifts missed 6 measured ones by 6 mm/s on average, of a range of 92."}, "notes": ["The parameters are for atoms at rest. They are calculated with harder PAW data than usual. Velocities are for the γ ray of 59.54 keV. They are calculated without the U, on the structure and in the magnetic order that r²SCAN+U gave. The coupling is eQVzz, for the ground level's tabulated quadrupole moment Q of +3886 mb (Stone, IAEA, INDC(NDS)-0833, 2021).", "The isomer shift is against NpAl₂, from the density at the nucleus by a straight line that is fitted to the measured shifts of 6 sites. So few sites, of which only one is in a metal, make the known error itself unsure. The one of Np(VI) was missed by 16 mm/s when it was left out of the fit. We haven't compared this nucleus's calculated couplings with measured ones.", "Spin–orbit coupling is left out, which can move the gradients at and beside In and Np. In our tests it moved some heavy elements' by next to nothing, and Bi's in Bi₂Se₃ by over half.", "The gradients are those of the magnetic state, whose order, uneven filling of the orbitals or slight distortion can give a site a gradient or an asymmetry that the structure's symmetry forbids.", "The remaining notes are on the crystal's structure and ground state.", "In our tests on oxides, the gap in r²SCAN with a U missed measured ones by 0.5 eV on average, and was about as often too wide as too narrow.", "With spin–orbit coupling a gap in r²SCAN+U is usually too narrow, so it needn't be nearer the real one than the gap without.", "r²SCAN+U can choose the wrong magnetic order, or give one to a crystal that really has none."], "caution": "Some of these results are doubtful; see the notes after them.", "structure": {"cell": {"a": 7.079, "b": 6.611, "c": 6.539, "beta": 95.6}, "sites": [["Co", "2a", 0, 0, 0], ["In", "4i", 0.4703, 0, 0.2326], ["Np", "2c", 0, 0, 0.5], ["O", "4g", 0, 0.2846, 0], ["O", "4h", 0, 0.305, 0.5], ["O", "4i", 0.1683, 0, 0.2409], ["O", "4i", 0.1986, 0, 0.711]], "relaxed_in": "r²SCAN+U (U = 2.3 eV on Co and 1 eV on Np)", "starting_structure": "a calculated one from the Alexandria database"}, "values": {"sites": {"Np": {"isomer_shift_mm_per_s": -81, "quadrupole_coupling_mm_per_s": null}}}, "ground_state": {"method": "r²SCAN+U", "program": "dft", "energy_above_hull_meV_per_atom": 120, "magnetic_order": "antiferromagnetic", "kind_of_order_is_decided_in_this_method": false}, "notes_on_the_results": {"notes": ["At Np the calculation gives a quadrupole coupling eQVzz of +166.72 mm/s, from Vzz = +85.2 at 14° to its shortest bond (to O) and η = 0.05, with Vzz in 10²¹ V/m².", "No quadrupole coupling is given as a value, since the f shell may be partly filled, and this calculation can't be relied on for which of its orbitals are filled.", "No hyperfine field is given, since at Np it usually comes mostly from the 5f electrons' orbital moment, which needs spin–orbit coupling.", "By the DFT code in r²SCAN the crystal is a metal, with moments of up to 1.70 μB, so these values are of another state than the DFT code's in r²SCAN+U.", "The remaining notes are on the crystal's structure and ground state.", "The magnetic order is undecided, since the lowest states are too close to rank with confidence.", "The gap depends on the order: in r²SCAN+U and on the same k-points, another state, with a net moment of 2.0 μB per formula unit, has a gap that is 0.12 eV narrower.", "The electrons with a U may settle in several states, and this is the lowest that a search found in this cell."]}, "run_times": {"this_property": ["r²SCAN single point, 2 runs (24 atoms, spin-polarised): 31 s (36 k-points) and 2.8 min (280 k-points) on 16 vCPUs (Intel Xeon).", "r²SCAN single point with electric field gradients, 2 runs (24 atoms, spin-polarised, 800 eV cutoff): 4.5 min (280 k-points) and 23 min (640 k-points) on 16 vCPUs (Intel Xeon).", "Together these used 8.3 vCPU-hours."]}}